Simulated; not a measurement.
{"formula": "RaFeBr4", "space_group": "I4_122", "property": "relaxed structure and formation energy", "method": {"name": "r²SCAN+U+rVV10 (U = 2.5 eV on Fe)", "program": "dft", "known_error": "On oxides and halides with a U in our tests, it missed measured formation enthalpies by 0.03 eV per atom and volumes by 2% on average."}, "notes": ["DFT took every step of the relaxation. No distortion of lower symmetry was looked for, except any that an order of spins or orbitals brings, so the crystal may be unstable against one.", "The values with spin–orbit coupling rest on a further run, with no atom moved and the spins started along c. All the others leave it out.", "The hull is built from a list of measured and predicted phases of these elements, in the same method. Most of those were relaxed by a learned potential and then loosely by DFT, which in a few left the potential's cell as it was.", "The energies of the metals with a U, and of O₂, F₂ and Cl₂, each have a shift that is fitted to measured formation enthalpies.", "The formation energy is relative to bcc Ra, Fe's fitted energy and solid Br₂.", "Our list of phases has no other structure of this formula, so none was compared.", "Nearly all the compounds of Ra from which the hull is built are copies of like elements' compounds, so a missing competing phase is likelier than usual.", "Radium has no stable isotope, so this crystal is radioactive.", "In our tests on five chlorides and bromides, the gap in r²SCAN with a U was up to 1.5 eV too narrow.", "r²SCAN+U+rVV10 can choose the wrong magnetic order, or give one to a crystal that really has none.", "With a U, an order of the d orbitals can distort a crystal far more than it really does."], "caution": "Some of these results are doubtful; see the notes after them.", "structure": {"cell": {"a": 10.365, "c": 8.754}, "sites": [["Ra", "4a", 0, 0, 0], ["Fe", "4b", 0, 0, 0.5], ["Br", "16g", 0.006, 0.1841, 0.3244]], "relaxed_in": "r²SCAN+U+rVV10 (U = 2.5 eV on Fe)", "before_relaxation": {"source": "a guess, made by putting other elements into a known structure and scaling its cell", "space_group": "I4_1/amd", "origin_choice": 2, "cell": {"a": 10.414, "c": 8.919}, "sites": [["Ra", "4a", 0, 0.75, 0.125], ["Fe", "4b", 0, 0.25, 0.375], ["Br", "16h", 0, 0.0674, 0.1919]]}}, "values": {"formation_energy_eV_per_atom": -1.583, "energy_above_hull_meV_per_atom": 91, "band_gap_eV": 2.88, "gap_is_direct": false, "least_direct_gap_eV": 2.92, "density_g_per_cm3": 4.25, "volume_Å3_per_atom": 39.18, "magnetic_order": "antiferromagnetic", "kind_of_order_is_decided_in_this_method": true, "net_moment_μB_per_formula_unit": 0.0, "formation_energy_with_spin_orbit_eV_per_atom": -1.578, "band_gap_with_spin_orbit_eV": 2.86, "dimensions_of_bonding": 3, "is_polar": false, "nearest_neighbours_Å": {"Fe–Br": 2.45, "Ra–Br": 3.34}, "neighbours": {"Ra": "8 Br (4 at 3.34 and 4 at 3.42 Å)", "Fe": "4 Br at 2.45 Å [FeBr₄ tetrahedron, angles 102 to 116°]", "Br": "1 Fe at 2.45 Å and 2 Ra at 3.34 and 3.42 Å"}, "lowest_mixture_of_other_formulas": [{"formula": "FeBr2", "space_group": "P-3m1", "share_of_atoms": 0.5, "formation_energy_eV_per_atom": -0.838, "structure_is_from": "the Materials Project"}, {"formula": "RaBr2", "space_group": "Pnma", "share_of_atoms": 0.5, "formation_energy_eV_per_atom": -2.511, "structure_is_by_analogy": true}], "energy_above_that_mixture_meV_per_atom": 91}, "notes_on_the_results": {"notes": ["The crystal's relaxation began in space group I4_1/amd with 12 atoms in the primitive cell, and didn't keep that symmetry.", "Through its 8 Br, Ra shares edges with 4 Ra and 2 Fe, and corners with 4 Fe. Through its 4 Br, Fe shares edges with 2 Ra, and corners with 4 Ra.", "Occupations of the d shells' natural orbitals, out of 1 for each spin, with U = 2.5 eV on Fe: Fe, majority 1.00 × 5 and minority 0.99, 0.11, 0.08, 0.07, 0.05.", "The electrons with a U may settle in several states, and this is the lowest that a search found in this cell. The orbitals with a U have less symmetry than the starting structure, and the atoms were free to follow.", "The band gap is indirect, from a point near k = (0.48, 0.48, 0.45) to Γ. The least direct gap lies at a point near k = (0.48, 0.48, 0.45). Here k is in the reciprocal axes of the conventional cell."]}, "run_times": {"relaxation_and_ground_state": ["r²SCAN+U+rVV10 single point, 11 runs (12 atoms): from 39 s (3×3×3 k-mesh, light settings) to 2.2 min (3×3×3 k-mesh, spin-polarised) on 4 vCPUs (Intel Xeon), summing to 18 min.", "r²SCAN+U+rVV10 single point, 3 runs (24 atoms, 16 k-points, spin-polarised, light settings): 28 to 42 s each on 16 vCPUs (Intel Xeon), summing to 1.8 min.", "r²SCAN+U+rVV10 search for the lowest filling of the orbitals, 3 runs (12 atoms, 2×2×2 k-mesh, spin-polarised, light settings): 63 s to 6.0 min each on 4 vCPUs (Intel Xeon), summing to 12 min.", "r²SCAN+U+rVV10 relaxation, 5 runs (12 atoms, spin-polarised): from 66 s (3×3×3 k-mesh, 2 steps) to 4.0 min (3×3×3 k-mesh, 9 steps) on 16 vCPUs (Intel Xeon), summing to 9.8 min.", "r²SCAN+U+rVV10 single point with band energies, 4 runs (12 atoms, spin-polarised): from 54 s (3×3×3 k-mesh, bands at 16 k-points) to 2.2 min (5×5×5 k-mesh, bands at 51 k-points) on 16 vCPUs (Intel Xeon), summing to 5.9 min.", "r²SCAN+U+rVV10+SOC single point with band energies (12 atoms, 3×3×3 k-mesh, bands at 16 k-points): 3.7 min on 16 vCPUs (Intel Xeon).", "Together these used 7.6 vCPU-hours."]}}